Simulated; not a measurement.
{"formula": "NaGaO2", "space_group": "Pna2_1", "property": "point defect", "of": {"defect": "interstitial H"}, "method": {"name": "r²SCAN supercell at one k-point, searched from several starting structures in PBEsol, corrected for its size, and set against HSE06's band edges", "program": "VASP 6.6.1, with our DFT code for the band edges and the permittivity, and pydefect 0.10.1 for the correction", "known_error": "Hydrogen's levels were 0.07 eV from measured ones on average in eight semiconductors, though in wide gaps it came out deep where a shallow state is also seen; formation energies were 0.5 eV off for Schottky and Frenkel pairs, nearly all in halides, and a like calculation of neutral oxygen vacancies was 0.8 eV off."}, "notes": ["Charges from +1 to −1 were calculated, in a supercell of 64 atoms whose images lie 10.5 Å apart. There, at one mean-value k-point, away from Γ, VASP relaxed twelve defect structures with PBEsol, and then, with r²SCAN, the best at each charge that the defect held. A relaxation stops, often at its first step in the second functional, once it is predicted to gain under 4 meV more in the first or 8 meV in the second, and that gain is counted. One that runs out of steps may have up to 50 meV left. The size correction (after Kumagai and Oba) uses a static permittivity of 5.3 to 6.8 by axis.", "Only its likeliest places were calculated, so a lower one may have been missed. Only the nearest neighbours are listed, so longer bonds may be left out. HSE06 often makes so wide a gap too narrow, by a few tenths of an eV or, in the widest, by over 2 eV, so levels may lie further from one edge or both than is given, and one just inside the true gap may be missed. The edges' error also passes into the formation energies of charged states, and of those with a shallow or localised carrier.", "The remaining notes are on the crystal's structure and ground state.", "The gap in r²SCAN is typically 20 to 30% too narrow, by our tests."], "values": {"host_band_gap_eV": 4.66, "stable_charges": [1, -1], "transition_levels": [{"charges": "+1/-1", "above_valence_band_eV": 4.1, "below_conduction_band_eV": 0.55}], "formation_energy_with_fermi_level_at_valence_band_top_eV": {"+1": -1.76, "-1": 6.44}, "formation_energy_with_fermi_level_in_mid_gap_eV": 0.56, "growth_for_these_energies": {"favours_the_defect": "most", "chemical_potentials_from_elements_at_0_K_eV": {"H": -0.71}, "in_equilibrium_with": ["H₂ gas at 1000 K and 1 bar"]}}, "structure": {"cell": {"a": 5.516, "b": 7.189, "c": 5.284}, "sites": [["Na", "4a", 0.0673, 0.1225, 0], ["Ga", "4a", 0.0639, 0.6262, 0.0159], ["O", "4a", 0.0398, 0.5888, 0.3617], ["O", "4a", 0.1124, 0.1632, 0.4353]], "relaxed_in": "r²SCAN", "starting_structure": "a measured one from the Crystallography Open Database"}, "ground_state": {"method": "r²SCAN", "program": "our DFT code", "energy_above_hull_meV_per_atom": 0, "magnetic_order": "none"}, "notes_on_the_results": {"notes": ["Aligned by the mean electrostatic potential, HSE06's valence-band top lies 0.76 eV below r²SCAN's, and its conduction-band bottom 0.34 eV above r²SCAN's, whose gap is 3.56 eV with the supercell's settings. Unless it is said below, a deep level stays put while those edges move, so its depth changes by that edge's shift.", "The level (+1/−1) takes more than one electron at once (negative U), and there the charge 0 lies 0.42 eV higher by a hydrogen-like estimate.", "At a charge of +1, it has 1 O at 0.98 Å, and one Na atom has moved 1.1 Å away from it. At a charge of −1, it has 2 Ga at 1.87 to 1.91 Å and 3 Na at 2.12 to 2.69 Å.", "H₂ is taken as no richer than at 1000 K and 1 bar, and all else is at 0 K. Steam and hydrogen's other gaseous compounds are counted only as solids at 0 K, so in a crystal that hydrogen reduces easily the true formation energy is higher. With the Fermi level less than 1.76 eV above the valence-band top its energy is below zero, so it would form until it had pushed the Fermi level back."]}, "run_times": {"this_property": ["Our DFT code, r²SCAN single point (16 atoms, 48 k-points): 7 s on 4 vCPUs (AMD EPYC).", "Our DFT code, HSE06 single point with band energies (16 atoms, 36 k-points, bands at 1 k-point): 28 s on 16 vCPUs (Intel Xeon).", "Our DFT code, r²SCAN single point with band energies (16 atoms, 96 k-points, bands at 4 k-points): 17 s on 4 vCPUs (Intel Xeon 6975P-C).", "Our DFT code, r²SCAN DFPT Γ-point phonons, permittivity and Born charges with their ground state (16 atoms, 48 k-points, further k-points of its own for the field's response): 1.7 min on 4 vCPUs (Intel Xeon 6975P-C).", "pydefect, finite-size charge corrections, 12 runs: 2 s each on 4 vCPUs (Intel Xeon), summing to 24 s.", "Its runs, timed or not, include those on the perfect crystal, and any on an element, but not those behind its hull of competing phases."]}}